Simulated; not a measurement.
{"formula": "BaAg2SnS4", "space_group": "I222", "property": "relaxed structure and ground state", "method": {"name": "PBE", "program": "dft", "in_general": "The crystal is relaxed with density functional theory in a plane-wave PAW code, using PBE, a GGA functional, with spin. DFT starts from a learned potential's guess (PET-MAD or PET-OMat) where that lies near the starting structure, and from the starting structure too where the guess goes far. A few collinear magnetic orders are tried wherever a moment survives, and the relaxation keeps the starting symmetry unless such an order lowers it. All this is at 0 K, for perfectly ordered crystals, without zero-point energy, spin–orbit coupling, a Hubbard U or long-range dispersion forces."}, "values": {"volume_Å3_per_atom": 26.12, "density_g_per_cm3": 4.77, "formation_energy_eV_per_atom": -0.783, "band_gap_eV": 0.46, "least_direct_gap_eV": 0.97, "magnetic_order": "none"}, "structure": {"cell": {"a": 6.856, "b": 7.348, "c": 8.297}, "sites": [["Ag", "4i", 0, 0, 0.3153], ["Ba", "2b", 0.5, 0, 0], ["Sn", "2d", 0, 0.5, 0], ["S", "8k", 0.2047, 0.3114, 0.1716]], "relaxed_in": "PBE", "starting_structure": "a measured one from the Crystallography Open Database", "before_relaxation": {"space_group": "I222", "cell": {"a": 6.854, "b": 7.127, "c": 8.117}, "sites": [["Ag", "4i", 0, 0, 0.2959], ["Ba", "2b", 0.5, 0, 0], ["Sn", "2d", 0, 0.5, 0], ["S", "8k", 0.2016, 0.3057, 0.1681]]}}, "measured": ["Measured at an unlisted temperature: a = 6.854 Å, b = 7.127 Å and c = 8.117 Å (Teske and Vetter, Zeitschrift für anorganische und allgemeine Chemie 427, 200, 1976; COD 1509717). The relaxed volume is 5.4% larger. In the measured cell, the relaxed fractional coordinates put every atom within 0.16 Å of its measured place."], "notes_on_the_results": {"notes": ["Relaxed BaAg₂SnS₄: space group I222, 8 atoms in the primitive cell, 26.12 Å³ per atom, 4.77 g/cm³", "Neighbours: Ag has 4 S (2 at 2.46 and 2 at 2.94 Å, the nearest two 175° apart) and 1 Ag at 3.06 Å [AgS₄, with angles of 88, 94, 132 and 175°]. Ba has 8 S (4 at 3.36 and 4 at 3.37 Å) [BaS₈ triangular dodecahedron]. Sn has 4 S at 2.43 Å [SnS₄ tetrahedron]. S has 1 Sn at 2.43 Å, 2 Ag at 2.46 and 2.94 Å and 2 Ba at 3.36 and 3.37 Å. The shortest Ag–Sn distance is 3.75 Å and Ag–Ba 3.98 Å.", "DFT ends in this structure both from the starting structure and from a learned potential's guess.", "Formation energy: −0.783 eV per atom, from fcc Ag (space group Fm-3m), bcc Ba (space group Im-3m), grey Sn (space group Fd-3m) and orthorhombic S₈ (space group Fddd).", "Magnetism: no moments survive from a start with parallel spins.", "Band gap (PBE): 0.46 eV, indirect, from the zone-boundary point k = (0, 0, 1) to Γ. The least direct gap is 0.97 eV, at the zone-boundary point k = (0, 0, 1). Here k is in the reciprocal axes of the conventional cell."]}, "run_times": {"this_calculation": ["PBE single point, 5 runs (8 atoms): from 9 s to 15 s (both of those: 6×6×6 k-mesh) on 4 vCPUs, summing to 60 s.", "PBE relaxation, 2 runs (8 atoms): 11 s (4×4×4 k-mesh, 5 steps) and 17 s (96 k-points, 6 steps) on 4 vCPUs.", "PBE single point with band energies, 2 runs (8 atoms, 108 k-points): 7 s (bands at 8 k-points) and 14 s (bands at 95 k-points) on 4 vCPUs (AMD EPYC).", "Together these used 7.3 vCPU-minutes."]}}